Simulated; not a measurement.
{"formula": "BaCdSb2", "space_group": "I4/mmm", "property": "Seebeck coefficient against doping and temperature", "of": {"carriers": "holes"}, "method": {"name": "Boltzmann equation at a constant relaxation time, on r²SCAN's bands with spin–orbit coupling and without rVV10", "program": "The DFT code and BoltzTraP2 26.3.1", "known_error": "In our tests on six undoped semimetals at 300 K, it had the wrong sign in four, and missed the measured coefficients by 9 to 177 μV/K. In later tests with the DFT code on ScAs and WSi₂, whose bands overlap by over 1 eV, it had the right signs, and missed their small coefficients by up to 7 μV/K. In our tests on 18 doped crystals with gaps under 1 eV in r²SCAN, it missed 76 measured coefficients by 24 μV/K in the median, and nine in ten by under 100."}, "notes": ["BoltzTraP2 interpolated the bands from 569 k-points that symmetry leaves distinct, and misses further points near the edges by about 12 meV.", "Each mass is that of one parabolic band with as many holes and the same conductivity or Seebeck coefficient. Those are of the holes alone, and count the undoped crystal's own among them.", "While one sign of carrier conducts, the coefficient depends on how the relaxation time changes with energy, and not on its length. The second set of values has scattering in proportion to the density of states, which in doped crystals missed measurements by more, nearly always falling short, and sometimes had the wrong sign. Among undoped semimetals it had the measured sign in CoSi, NbP, NbAs, TaAs and ScAs, but on r²SCAN's bands not in Fe₂VAl.", "Doping only moves the Fermi level in the static crystal's bands, which is crude at 10²¹ per cm³. Phonon drag and polarons are left out, and whether the crystal can be so doped or so heated isn't calculated.", "The remaining notes are on the crystal's structure and ground state.", "A real form can lie above another if it is made at high pressure or temperature. DFT can also misrank two forms, as r²SCAN puts rutile above anatase, and hcp Co above bcc."], "caution": "Some of these results are doubtful; see the notes after them.", "values": {"net_doping_per_cm3": [1e+18, 1e+19, 1e+20, 1e+21], "seebeck_coefficient_microvolt_per_K": {"300 K": [0, 2, 17, 34], "600 K": [-29, -27, -13, 42], "900 K": [-41, -40, -32, 28]}, "seebeck_coefficient_with_scattering_by_density_of_states_microvolt_per_K": {"300 K": [-58, -57, -42, 2], "600 K": [-87, -87, -84, -12], "900 K": [-97, -97, -97, -51]}, "seebeck_coefficient_by_axis_microvolt_per_K": {"a": {"300 K": [-1, 1, 16, 34], "600 K": [-30, -28, -14, 42], "900 K": [-41, -40, -32, 28]}, "c": {"300 K": [113, 115, 120, 7], "600 K": [99, 99, 102, 29], "900 K": [73, 73, 76, 40]}}, "conductivity_over_relaxation_time_1e18_per_ohm_m_s": {"300 K": [91, 91, 94, 160], "600 K": [120, 120, 120, 160], "900 K": [160, 160, 150, 160]}, "conductivity_over_relaxation_time_by_axis_1e18_per_ohm_m_s": {"a": {"300 K": [140, 140, 140, 240], "600 K": [190, 180, 180, 230], "900 K": [240, 240, 230, 240]}, "c": {"300 K": [2.0, 2.1, 2.8, 8.9], "600 K": [2.8, 2.9, 3.3, 6.8], "900 K": [3.2, 3.2, 3.5, 5.6]}}, "undoped_seebeck_coefficient_microvolt_per_K": {"300 K": 0, "600 K": -29, "900 K": -41}, "undoped_seebeck_coefficient_with_scattering_by_density_of_states_microvolt_per_K": {"300 K": -58, "600 K": -87, "900 K": -97}, "undoped_seebeck_coefficient_by_axis_microvolt_per_K": {"a": {"300 K": -1, "600 K": -30, "900 K": -41}, "c": {"300 K": 113, "600 K": 99, "900 K": 73}}, "undoped_conductivity_over_relaxation_time_1e18_per_ohm_m_s": {"300 K": 91, "600 K": 120, "900 K": 160}, "undoped_conductivity_over_relaxation_time_by_axis_1e18_per_ohm_m_s": {"a": {"300 K": 140, "600 K": 190, "900 K": 240}, "c": {"300 K": 2.0, "600 K": 2.8, "900 K": 3.2}}, "undoped_carriers_of_each_sign_per_cm3": {"300 K": 1.1e+20, "600 K": 2e+20, "900 K": 2.9e+20}, "fermi_level_below_the_valence_band_top_eV": {"300 K": [0.04, 0.04, 0.06, 0.17], "600 K": [0.02, 0.03, 0.04, 0.16], "900 K": [0.01, 0.01, 0.02, 0.15]}, "conductivity_mass_in_electron_masses": {"300 K": [0.065, 0.066, 0.074, 0.18], "600 K": [0.11, 0.11, 0.12, 0.2], "900 K": [0.16, 0.16, 0.16, 0.22]}, "seebeck_mass_in_electron_masses": {"300 K": [1.1, 1.1, 1.1, 1.2], "600 K": [1.2, 1.2, 1.2, 1.2], "900 K": [1.2, 1.2, 1.2, 1.1]}, "highest_power_factor_over_relaxation_time_1e10_W_per_m_K2_s": {"300 K": 20, "600 K": 28, "900 K": 13}, "doping_at_that_power_factor_per_cm3": {"300 K": 8e+20, "600 K": 1e+21, "900 K": 1e+21}, "seebeck_coefficient_at_that_power_factor_microvolt_per_K": {"300 K": 36, "600 K": 42, "900 K": 28}, "overlap_of_these_bands_eV": 0.1}, "structure": {"cell": {"a": 4.553, "c": 24.508}, "sites": [["Ba", "4e", 0, 0, 0.1122], ["Cd", "4d", 0, 0.5, 0.25], ["Sb", "4c", 0, 0.5, 0], ["Sb", "4e", 0, 0, 0.3251]], "relaxed_in": "r²SCAN+rVV10", "starting_structure": "a calculated one from the Materials Project"}, "ground_state": {"method": "r²SCAN+rVV10", "program": "dft", "energy_above_hull_meV_per_atom": 16, "magnetic_order": "none"}, "notes_on_the_results": {"notes": ["The undoped crystal's own electrons and holes change the coefficient by 10 μV/K or more up to 10²⁰ per cm³ at 300 K, up to 10²¹ at 600 K and up to 10²¹ at 900 K, and the second set's often at heavier doping and lower temperature too. Those values, of which some even have their sign reversed, hang on the overlap, and on giving electrons and holes the same relaxation time. r²SCAN can close a real gap.", "The bands have an overlap of 0.10 eV, against an overlap of 0.26 eV without spin–orbit coupling. A narrow gap or an overlap can change much with the method, and these results with it.", "Within 0.3 eV of their top, the valence bands have maxima at a point near k = (0.21, 0.19, 0.38) (8 valleys), at a point near k = (0.07, 0.07, 1) (one valley, 0.07 eV lower), at a point near k = (0.36, 0.08, 0.01) (8 valleys, 0.15 eV lower) and at a point near k = (0.36, 0.08, 0.25) (16 valleys, 0.15 eV lower). Here k is in the reciprocal axes of the conventional cell. Valleys with a barrier of under 15 meV between them count as one.", "If the real crystal has a gap, even HSE06 may leave it too narrow or closed, since the structure was relaxed without one, which can move the bonds that set it.", "The undoped values hang on the overlap, and the coefficient above all on the assumption that electrons and holes have the same relaxation time.", "The values without an axis are for grains of all orientations side by side. It can conduct under 5% as well along c as it does at best, so the coefficient there is of little use, and a few carriers of the other sign can set it.", "The highest power factor is sought among the dopings of 10¹⁷ to 10²¹ per cm³ that give the coefficient the carriers' own sign, and leave the Fermi level within 0.5 eV of the overlap. At 600 and 900 K it is still rising at one of those limits. At 300, 600 and 900 K its coefficient is under 100 μV/K in size, so the carriers' own conduction of heat would leave a poor thermoelectric.", "The remaining notes are on the crystal's structure and ground state.", "The crystal lies 16 meV per atom above another structure of this formula, one from our own calculations in space group Imm2."]}, "run_times": {"this_property": ["r²SCAN single point, 3 runs (8 atoms): from 10 s (49 k-points) to 37 s (400 k-points) on 4 vCPUs (Intel Xeon), summing to 63 s.", "r²SCAN single point with band energies, 2 runs (8 atoms, 243 k-points): 11 s (bands at 87 k-points) and 16 s (bands at 292 k-points) on 16 vCPUs (Intel Xeon).", "r²SCAN single point with band energies, 2 runs (8 atoms, 243 k-points): 29 s (bands at 45 k-points) and 30 s (bands at 64 k-points) on 4 vCPUs (Intel Xeon).", "r²SCAN+SOC single point with band energies, 4 runs (8 atoms, 243 k-points): from 17 s (bands at 22 k-points) to 2.2 min (bands at 269 k-points) on 16 vCPUs (Intel Xeon), summing to 4.2 min.", "BoltzTraP2, band interpolation and Boltzmann transport (8 atoms, 7 bands, 569 irreducible k-points): 8 s on 4 vCPUs (AMD EPYC).", "BoltzTraP2, band interpolation and search for valleys (8 atoms, 7 bands, 569 irreducible k-points): 9 s on 4 vCPUs (AMD EPYC).", "Together these used 84 vCPU-minutes."]}}